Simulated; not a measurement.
{"formula": "YSnF7", "space_group": "P2_1/c", "property": "Seebeck coefficient against doping and temperature", "of": {"carriers": "holes"}, "method": {"name": "Boltzmann equation at a constant relaxation time, on r²SCAN's bands with spin–orbit coupling", "program": "The DFT code and BoltzTraP2 26.3.1", "known_error": "In our only tests with gaps over 1 eV in r²SCAN, on three oxides and TiCoSb, whose gaps reach 2.2 eV, it fell short of all 14 measured coefficients, typically by a third. Our checks add no k-points between the lines that a note describes, so a value can occasionally be off by several times what they show, above all where many bands cross near an edge, as in a supercell."}, "notes": ["Each mass is that of one parabolic band with as many holes and the same conductivity or Seebeck coefficient.", "While one sign of carrier conducts, the coefficient depends on how the relaxation time changes with energy, and not on its length. The second set of values has scattering in proportion to the density of states, which in doped crystals missed measurements by more, nearly always falling short, and sometimes had the wrong sign.", "Doping only moves the Fermi level in the static crystal's bands, which is crude at 10²¹ per cm³. Phonon drag and polarons are left out, and whether the crystal can be so doped or so heated isn't calculated.", "The remaining notes are on the crystal's structure and ground state.", "The gap of a halide in r²SCAN is typically 25 to 35% too narrow, by our tests."], "caution": "Some of these results are doubtful; see the notes after them.", "values": {"net_doping_per_cm3": [1e+18, 1e+19, 1e+20, 1e+21], "seebeck_coefficient_microvolt_per_K": {"300 K": [782, 583, 384, 184], "600 K": [834, 636, 437, 239], "900 K": [883, 685, 487, 290]}, "seebeck_coefficient_with_scattering_by_density_of_states_microvolt_per_K": {"300 K": [774, 575, 377, 177], "600 K": [858, 660, 462, 268], "900 K": [924, 726, 528, 333]}, "seebeck_coefficient_by_axis_microvolt_per_K": {"best conducting": {"300 K": [771, 572, 373, 170], "600 K": [822, 624, 426, 227], "900 K": [875, 677, 479, 283]}, "second": {"300 K": [866, 668, 470, 280], "600 K": [877, 678, 480, 277], "900 K": [886, 688, 489, 288]}, "third": {"300 K": [828, 630, 432, 239], "600 K": [null, null, null, null], "900 K": [1049, 851, 653, 460]}}, "conductivity_over_relaxation_time_1e18_per_ohm_m_s": {"300 K": [0.00074, 0.0074, 0.073, 0.65], "600 K": [0.0004, 0.004, 0.04, 0.37], "900 K": [0.00031, 0.0031, 0.03, 0.29]}, "conductivity_over_relaxation_time_by_axis_1e18_per_ohm_m_s": {"best conducting": {"300 K": [0.002, 0.02, 0.19, 1.7], "600 K": [0.00095, 0.0095, 0.094, 0.86], "900 K": [0.0007, 0.007, 0.069, 0.66]}, "second": {"300 K": [0.00023, 0.0023, 0.023, 0.23], "600 K": [0.00022, 0.0022, 0.022, 0.22], "900 K": [0.00019, 0.0019, 0.019, 0.18]}, "third": {"300 K": [2.8e-05, 0.00028, 0.0028, 0.027], "600 K": [null, null, null, null], "900 K": [3.1e-05, 0.00031, 0.0031, 0.032]}}, "fermi_level_below_the_valence_band_top_eV": {"300 K": [-0.2, -0.14, -0.08, -0.02], "600 K": [-0.44, -0.32, -0.2, -0.08], "900 K": [-0.69, -0.51, -0.33, -0.15]}, "conductivity_mass_in_electron_masses": {"300 K": [38, 38, 39, 43], "600 K": [71, 71, 71, 77], "900 K": [92, 92, 93, 97]}, "seebeck_mass_in_electron_masses": {"300 K": [9.3, 9.3, 9.2, 8.3], "600 K": [7.0, 7.0, 7.0, 6.7], "900 K": [6.8, 6.8, 6.8, 6.8]}, "highest_power_factor_over_relaxation_time_1e10_W_per_m_K2_s": {"300 K": 2.2, "600 K": 2.1, "900 K": 2.5}, "doping_at_that_power_factor_per_cm3": {"300 K": 9e+20, "600 K": 1e+21, "900 K": 1e+21}, "seebeck_coefficient_at_that_power_factor_microvolt_per_K": {"300 K": 198, "600 K": 239, "900 K": 290}, "gap_of_these_bands_eV": 6.23}, "structure": {"cell": {"a": 8.868, "b": 5.563, "c": 11.966, "beta": 117.62}, "sites": [["Y", "4e", 0.1866, 0.2416, 0.2654], ["Sn", "4e", 0.2719, 0.7433, 0.0431], ["F", "4e", 0.0226, 0.7415, 0.9462], ["F", "4e", 0.0327, 0.5864, 0.7332], ["F", "4e", 0.2558, 0.5448, 0.1741], ["F", "4e", 0.2723, 0.0252, 0.1426], ["F", "4e", 0.2782, 0.055, 0.4553], ["F", "4e", 0.2908, 0.5492, 0.4171], ["F", "4e", 0.479, 0.2268, 0.3605]], "relaxed_in": "r²SCAN", "starting_structure": "a calculated one from the Materials Project"}, "ground_state": {"method": "r²SCAN", "program": "dft", "energy_above_hull_meV_per_atom": 0, "magnetic_order": "none"}, "notes_on_the_results": {"notes": ["The holes are so heavy that they may hop rather than move in bands, which the calculation assumes.", "The bands have a gap of 6.23 eV, against a gap of 6.23 eV without spin–orbit coupling.", "Within 0.3 eV of their top, the valence bands have maxima at Γ (one valley), at the zone-boundary point k = (0.5, 0, −0.5) (one valley, 0.01 eV lower), at Γ (one valley, 0.06 eV lower), at the zone-boundary point k = (0, 0.5, 0.5) (one valley, 0.09 eV lower) and further off at other points. Here k is in the reciprocal axes of the conventional cell. Valleys with a barrier of under 15 meV between them count as one. Where two bands cross, the interpolation can make the crossing look like a valley.", "The sums count the calculated bands' states within 1.2 eV of the band edges, with BoltzTraP2's limit on the Fermi function's argument (fd._FD_XMAX) set to 60. For the second set, our script finds the mean squared velocity at each energy in bins of 0.005 meV, on up to eight randomly shifted k-meshes.", "BoltzTraP2 interpolated the bands from 383 k-points that symmetry leaves distinct, and misses further points near the edges by about 1 meV. The crystal's lattice planes lie up to 10.6 Å apart, so each k-point near a band edge was put on a line of 16 across the zone, at right angles to those planes. As a check, the sums were repeated with lines of half as many, and with a Fourier series that is smoother from one line to the next, each time with other random shifts. That changes the given tables of Seebeck coefficients and conductivities by 4% or less, with a coefficient's size taken as at least 86 μV/K and at most 500. Any that it changes by over 5%, or doesn't give, is null, as is an axis's coefficient wherever its conductivity is. So is any mass or power factor that rests on one, or itself changes by over 10%, or whose best doping isn't settled.", "The values without an axis are for grains of all orientations side by side. In so low a symmetry the axes are the conductivity's principal ones, which are found anew at each doping and temperature. It can conduct under 5% as well along the third as it does at best, so the coefficient there is of little use.", "The highest power factor is sought among the dopings of 10¹⁷ to 10²¹ per cm³ that give the coefficient the carriers' own sign, and leave the Fermi level within 0.5 eV of the gap. At 600 and 900 K it is still rising at one of those limits."]}, "run_times": {"this_property": ["r²SCAN+SOC single point with band energies, 2 runs (36 atoms, 24 k-points): 40 s (bands at 28 k-points) and 84 s (bands at 71 k-points) on 16 vCPUs (AMD EPYC).", "r²SCAN+SOC single point with band energies, 3 runs (36 atoms, 24 k-points, bands at 106 k-points): 1.9 to 2.5 min each on 16 vCPUs (Intel Xeon), summing to 6.7 min.", "BoltzTraP2, band interpolation and Boltzmann transport, 3 runs (36 atoms, 39 bands): from 40 s (195 irreducible k-points) to 48 s (383 irreducible k-points) on 4 vCPUs (AMD EPYC), summing to 2.2 min.", "BoltzTraP2, band interpolation and search for valleys (36 atoms, 39 bands, 71 irreducible k-points): 3 s on 4 vCPUs (AMD EPYC).", "Together these used 2.5 vCPU-hours."]}}